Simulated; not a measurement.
{"formula": "Zr4MnCu", "space_group": "P4/mcc", "property": "electric field gradients and quadrupole couplings", "method": {"name": "r²SCAN", "program": "dft", "known_error": "In our tests on 74 crystals, none a known magnet or with a U, 83 quadrupole couplings lay typically 10% from the measured ones, but small ones can be far off, and in four salts with nearly degenerate d orbitals Fe's Mössbauer splittings were mostly 1.6 to 3 times too large."}, "notes": ["The gradients are for atoms at rest. Vzz is the tensor's principal value of largest size. A coupling is the size of eQVzz/h, for the isotope's tabulated quadrupole moment Q (Stone, IAEA, INDC(NDS)-0833, 2021).", "The gradients are those of the magnetic state, whose order, uneven filling of the orbitals or slight distortion can give a site a gradient or an asymmetry that the structure's symmetry forbids. Where it makes a site's atoms differ, the largest is given. An NQR line leaves out the hyperfine field of that order, which would split it.", "The remaining notes are on the crystal's structure and ground state.", "r²SCAN can give a metal moments that are too large, or that the real one lacks, and can choose the wrong order."], "caution": "Some of these results are doubtful; see the notes after them.", "values": {"sites": {"Zr": {"Vzz_1e21_V_per_m2": -7.06, "asymmetry": 0.18, "isotope": "91Zr", "quadrupole_coupling_size_MHz": 30.0, "highest_NQR_line_MHz": 8.95}, "Mn": {"Vzz_1e21_V_per_m2": -1.22, "asymmetry": 0.0, "isotope": "55Mn", "quadrupole_coupling_size_MHz": 9.73, "highest_NQR_line_MHz": 2.92}, "Cu": {"Vzz_1e21_V_per_m2": 1.49, "asymmetry": 0.0, "Vzz_axis": "along c (towards a neighbouring Cu)", "isotope": "63Cu", "quadrupole_coupling_size_MHz": 7.92, "highest_NQR_line_MHz": 3.96}}}, "structure": {"cell": {"a": 6.725, "c": 5.167}, "sites": [["Zr", "8m", 0.1601, 0.3414, 0], ["Mn", "2a", 0, 0, 0.25], ["Cu", "2c", 0.5, 0.5, 0.25]], "relaxed_in": "r²SCAN", "starting_structure": "a calculated one from the Alexandria database"}, "ground_state": {"method": "r²SCAN", "program": "dft", "energy_above_hull_meV_per_atom": 53, "magnetic_order": "antiferromagnetic"}, "notes_on_the_results": {"notes": ["By Löwdin's projections, Cu's d orbitals hold 9.64 electrons, and dxy + dx²−y² − (dxz + dyz)/2 − dz² is −0.02, with z along the axis of Vzz. These counts move charge from anions to cations, so they compare only between sites with like neighbours, and to about 0.03 electron. A positive imbalance makes Vzz more positive, but uneven p orbitals, which aren't counted, often outweigh it.", "At Zr and Mn, a coarser mesh of k-points may change the gradient by up to a quarter, or by 0.04 × 10²¹ V/m² where it is small."]}, "run_times": {"this_property": ["r²SCAN single point with electric field gradients, 2 runs (24 atoms, spin-polarised): 53 s (192 k-points) and 62 s (384 k-points) on 16 vCPUs (AMD EPYC).", "r²SCAN single point (24 atoms, 192 k-points, spin-polarised): 60 s on 16 vCPUs (AMD EPYC).", "Together these used 47 vCPU-minutes."]}}